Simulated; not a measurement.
{"formula": "Mo3Mn8Ru", "space_group": "P3m1", "property": "magnetic ground state among collinear orders", "method": {"name": "r²SCAN", "program": "dft", "known_error": "On metals of V to Ni other than oxides and halides in our tests, it told rightly whether a magnet has a net moment or is an antiferromagnet in 82 of 96, made strong magnets' net moments 14% too large on average, and gave moments to 13 of 22 that have no magnetic order. Its competing phases and elements may have used any of our builds. Put on one zero, their energies agreed within 0.13 meV per atom in nine of ten, but about one magnetic run in fifty ended in another state."}, "notes": ["The moments are spins alone, and a site's is that within a sphere whose radius is about 0.4 of its atom's shortest bond.", "A label such as Mo1 counts that element's sites, in the structure's order.", "Plain r²SCAN's moments in the antiferromagnetic metals that we tested were about right where the measured ones are large, but 1 to 2 μB too high where those are about 2 μB or less. Plain r²SCAN also gives moments, small or large, to many metals that have no magnetic order."], "caution": "Some of these results are doubtful; see the notes after them.", "structure": {"cell": {"a": 4.842, "c": 7.804}, "sites": [["Mo", "1a", 0, 0, 0], ["Mo", "1a", 0, 0, 0.3532], ["Mo", "1b", "1/3", "2/3", 0.4971], ["Mn", "1c", "2/3", "1/3", 0.4266], ["Mn", "1c", "2/3", "1/3", 0.926], ["Mn", "3d", 0.4934, 0.5066, 0.1755], ["Mn", "3d", 0.8402, 0.1598, 0.678], ["Ru", "1b", "1/3", "2/3", 0.8561]], "relaxed_in": "r²SCAN", "starting_structure": "a calculated one from the Alexandria database"}, "values": {"magnetic_order": "antiferromagnetic", "kind_of_order_is_decided_in_this_method": true, "net_moment_μB_per_formula_unit": 0.0, "site_moments_μB": {"Mo1": [0.04, -0.04], "Mo2": [0.05, -0.05], "Mo3": [0.1, -0.1], "Mn1": [2.63, -2.63], "Mn2": [2.74, -2.74], "Mn3": [2.8, -2.8, 2.52, -2.52], "Mn4": [2.86, -2.86, 2.55, -2.55]}, "list_of_orders": [{"order": "the ground state's order (spins opposed in 2/3 of the Mn4–Mn4 pairs at 2.32 Å, all of the Mn2–Mn4 pairs at 2.42 Å and all of the Mn2–Mn3 pairs at 2.43 Å)", "energy_meV_per_magnetic_atom": -119}, {"order": "spins opposed in none of the Mn4–Mn4 pairs at 2.32 Å, all of the Mn2–Mn4 pairs at 2.42 Å and all of the Mn2–Mn3 pairs at 2.43 Å", "energy_meV_per_magnetic_atom": 0}, {"order": "spins opposed in none of the Mn4–Mn4 pairs at 2.32 Å, all of the Mn2–Mn4 pairs at 2.42 Å and none of the Mn2–Mn3 pairs at 2.43 Å", "energy_meV_per_magnetic_atom": 48}]}, "ground_state": {"method": "r²SCAN", "program": "dft", "energy_above_hull_meV_per_atom": 143}, "notes_on_the_results": {"notes": ["By their coarse meshes of k-points, the list's energies can be several meV off.", "Spins are opposed in 2/3 of the Mn4–Mn4 pairs at 2.32 Å and in 2/3 of the Mn3–Mn3 pairs at 2.32 Å.", "This is the lowest state found from 63 collinear starts. The list's distances and energies, per Mn, are from rougher runs with fewer k-points, on one structure close to the final one. With the two compared states relaxed and with the full k-points, this state lies 107 meV per Mn below the state that parallel spins led to. Some spins of a parallel start turned over by themselves, so there is no relaxed parallel state to compare with. The list leaves out further states, from +83 up.", "By our own fit to the orders' energies, the couplings compete. So a non-collinear order, which this search leaves out, may be lower.", "In its magnetic order, a distortion strains the crystal by up to 0.3% and shifts atoms by up to 0.06 Å, which is averaged out in the structure that is given."]}}